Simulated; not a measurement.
{"formula": "AgBC4N4", "space_group": "P-43m", "property": "lattice thermal conductivity", "of": {"temperature_K": 600}, "method": {"name": "the phonons' Boltzmann equation by relaxation times, with three-phonon and isotope scattering, and wave-like tunnelling between branches, on forces from r²SCAN", "program": "The DFT code and phono3py 4.13, with our own scripts for the force constants", "known_error": "In our tests near 300 K, some in PBEsol, crystals that were too anharmonic for this method or had imaginary modes came out at 0.3 to 4 times the measured value."}, "notes": ["The crystal is taken as perfectly ordered, and any mixing of its elements on one kind of site, as in a solid solution, would usually lower the conductivity, and greatly if their masses differ widely.", "The remaining notes are on the crystal's structure and ground state.", "The gap in r²SCAN is typically 20 to 30% too narrow, by our tests."], "caution": "Some of these results are doubtful; see the notes after them.", "values": {"conductivity_W_per_m_K": null}, "structure": {"cell": {"a": 5.744}, "sites": [["Ag", "1a", 0, 0, 0], ["B", "1b", 0.5, 0.5, 0.5], ["C", "4e", 0.3408, 0.3408, 0.3408], ["N", "4e", 0.2251, 0.2251, 0.2251]], "relaxed_in": "r²SCAN", "starting_structure": "a calculated one from the Materials Project"}, "ground_state": {"method": "r²SCAN", "program": "dft", "energy_above_hull_meV_per_atom": 585, "magnetic_order": "none"}, "notes_on_the_results": {"notes": ["The conductivity isn't settled, since the fitted force constants give imaginary phonons, among them one of 4i cm⁻¹ at R (in the Brillouin zone of P-43m), with 51% of its kinetic energy on Ag, 23% on N and 21% on C, which may be the fit's error or a real instability.", "With the imaginary modes simply left out, phono3py gives 1.8 W/(m K) at 600 K, as a mean over directions. That is by relaxation times and tunnelling, and without four-phonon scattering. It may be far off, and counts as no value. In our test in DFT, five real crystals with modes of up to 110i cm⁻¹ came out at 0.3 to 1.9 times their measured conductivities.", "Its harmonic spectrum, by frozen waves, leaves it unsettled whether any mode is imaginary. The lowest came out at 6i cm⁻¹ at R."]}, "run_times": {"this_property": ["Drawing of randomly displaced supercells: 1 s on 4 vCPUs (AMD EPYC).", "r²SCAN single point, 44 runs: from 13 s (30 atoms, 6 k-points) to 27 s (40 atoms, 9 k-points) on 4 vCPUs (AMD EPYC), summing to 14 min.", "r²SCAN single point, 28 runs: from 8 s (50 atoms, 6 k-points) to 18 s (50 atoms, 9 k-points) on 16 vCPUs (AMD EPYC), summing to 5.7 min.", "r²SCAN DFPT permittivity and Born charges with their ground state (10 atoms, 54 k-points, further k-points of its own for the field's response): 14 s on 4 vCPUs (AMD EPYC).", "phono3py, harmonic phonons, after a fit of force constants to given forces (10 atoms, 729 q-points): 12 s on 16 vCPUs (AMD EPYC).", "phono3py, phonon Boltzmann transport by relaxation times with three-phonon scattering, after a fit of force constants to given forces (10 atoms, 729 q-points): 27 s on 16 vCPUs (AMD EPYC).", "Together these used 2.7 vCPU-hours."]}}